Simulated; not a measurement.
{"formula": "HfZrPdCu", "space_group": "Amm2", "property": "relaxed structure and formation energy", "method": {"name": "r²SCAN", "program": "dft", "known_error": "On alloys and other crystals with few anions or none in our tests, it missed measured formation enthalpies by 0.05 eV per atom and volumes by 1.5% on average. Its competing phases and elements may have used any of our builds. Put on one zero, their energies agreed within 0.13 meV per atom in nine of ten, but about one magnetic run in fifty ended in another state."}, "notes": ["A learned potential took the relaxation's first steps, and DFT finished it. No distortion of lower symmetry was looked for, except any that an order of spins or orbitals brings, so the crystal may be unstable against one.", "The values with spin–orbit coupling rest on a further run, with no atom moved and the spins started along c. All the others leave it out.", "The hull is built from a list of measured and predicted phases of these elements, in the same method. Most of those were relaxed by a learned potential and then loosely by DFT, which in a few left the potential's cell as it was.", "In our tests the cohesive energies of 22 transition metals missed by 0.4 eV per atom on average, and a compound carries its elements' errors in proportion.", "The states at the Fermi level are averaged over about 0.1 eV.", "Our list of phases has no other structure of this formula, so none was compared."], "caution": "Some of these results are doubtful; see the notes after them.", "structure": {"cell": {"a": 4.252, "b": 3.309, "c": 10.257}, "sites": [["Hf", "2a", 0, 0, 0], ["Zr", "2b", 0.5, 0, 0.2902], ["Pd", "2b", 0.5, 0, 0.5652], ["Cu", "2a", 0, 0, 0.7271]], "relaxed_in": "r²SCAN", "before_relaxation": {"source": "a calculated one from the Alexandria database", "space_group": "Amm2", "cell": {"a": 4.312, "b": 3.282, "c": 10.346}, "sites": [["Hf", "2a", 0, 0, 0], ["Zr", "2b", 0.5, 0, 0.2961], ["Pd", "2b", 0.5, 0, 0.5688], ["Cu", "2a", 0, 0, 0.7279]]}}, "values": {"formation_energy_eV_per_atom": -0.391, "energy_above_hull_meV_per_atom": 45, "cohesive_energy_eV_per_atom": 5.4, "band_gap_eV": 0.0, "states_at_fermi_level_per_eV_per_atom": 0.7, "unenhanced_sommerfeld_coefficient_mJ_per_K2_per_mol_of_atoms": 1.64, "density_g_per_cm3": 10.12, "volume_Å3_per_atom": 18.04, "magnetic_order": "antiferromagnetic", "kind_of_order_is_decided_in_this_method": false, "net_moment_μB_per_formula_unit": 0.0, "formation_energy_with_spin_orbit_eV_per_atom": -0.393, "band_gap_with_spin_orbit_eV": 0.0, "states_at_fermi_level_with_spin_orbit_per_eV_per_atom": 0.71, "dimensions_of_bonding": 3, "is_polar": true, "nearest_neighbours_Å": {"Pd–Cu": 2.7, "Zr–Cu": 2.77, "Hf–Pd": 2.78}, "neighbours": {"Hf": "4 Pd at 2.78 Å, 3 Cu (1 at 2.80 and 2 at 2.86 Å), 2 Hf at 3.31 Å and 4 Zr at 3.45 Å", "Zr": "4 Cu at 2.77 Å, 3 Pd (1 at 2.82 and 2 at 2.84 Å), 2 Zr at 3.31 Å and 4 Hf at 3.45 Å", "Pd": "2 Cu at 2.70 Å, 4 Hf at 2.78 Å, 3 Zr (1 at 2.82 and 2 at 2.84 Å) and 2 Pd at 3.31 Å", "Cu": "2 Pd at 2.70 Å, 4 Zr at 2.77 Å, 3 Hf (1 at 2.80 and 2 at 2.86 Å) and 2 Cu at 3.31 Å"}, "lowest_mixture_of_other_formulas": [{"formula": "HfZrPd", "space_group": "I4mm", "share_of_atoms": 0.441, "formation_energy_eV_per_atom": -0.505, "structure_is_from": "Alexandria"}, {"formula": "HfPdCu", "space_group": "I4mm", "share_of_atoms": 0.309, "formation_energy_eV_per_atom": -0.541, "structure_is_from": "Alexandria"}, {"formula": "Zr7Cu10", "space_group": "Cmce", "share_of_atoms": 0.25, "formation_energy_eV_per_atom": -0.183, "structure_is_from": "the Materials Project"}], "energy_above_that_mixture_meV_per_atom": 45}, "notes_on_the_results": {"notes": ["The formation energy is relative to hcp Hf, ω-Zr (lower in r²SCAN than its usual form), fcc Pd (ferromagnetic in r²SCAN, unlike the real metal; the moments lower that metal by about 10 meV per Pd atom) and fcc Cu.", "The magnetic order is undecided, since the lowest states are too close to rank with confidence. DFT often gives a metal weak moments that the real one lacks, so this one's may not be real."]}, "run_times": {"relaxation_and_ground_state": ["The learned potential PET-MAD, first guess at the structure, which DFT may not use (4 atoms): 8 s on 4 vCPUs (AMD EPYC).", "r²SCAN single point, 9 runs: from 13 s (4 atoms, 432 k-points, light settings) to 73 s (8 atoms, 240 k-points, spin-polarised, light settings) on 4 vCPUs (Intel Xeon), summing to 5.7 min.", "r²SCAN single point, 4 runs (spin-polarised): from 18 s (8 atoms, 270 k-points, light settings) to 2.5 min (16 atoms, 720 k-points) on 16 vCPUs (Intel Xeon), summing to 4.5 min.", "r²SCAN relaxation, 5 runs (spin-polarised): from 44 s (4 atoms, 540 k-points, 5 steps) to 3.8 min (16 atoms, 720 k-points, 4 steps) on 16 vCPUs (Intel Xeon), summing to 10 min.", "r²SCAN single point with band energies (8 atoms, 1,440 k-points, bands at 275 k-points, spin-polarised): 2.2 min on 16 vCPUs (Intel Xeon).", "r²SCAN single point with density of states (8 atoms, 120 k-points, 960-point k-mesh for the density of states, spin-polarised): 30 s on 16 vCPUs (Intel Xeon).", "r²SCAN+SOC single point with density of states (8 atoms, 120 k-points, 960-point k-mesh for the density of states): 77 s on 16 vCPUs (Intel Xeon).", "Together these used 5.4 vCPU-hours."]}}